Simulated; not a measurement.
{"formula": "CdPdTeO6", "space_group": "P-31c", "property": "electric field gradients and quadrupole couplings", "method": {"name": "r²SCAN", "program": "dft", "known_error": "In our tests on 74 crystals, 83 quadrupole couplings of various elements lay typically 10% from the measured ones, and within 25% four times in five, though small ones can be far off."}, "notes": ["The gradients are for atoms at rest. Vzz is the tensor's principal value of largest size. A coupling is the size of eQVzz/h, for the isotope's tabulated quadrupole moment Q (Stone, IAEA, INDC(NDS)-0833, 2021).", "Spin–orbit coupling is left out, which can move the gradients at and beside Te. In our tests it moved some heavy elements' by next to nothing, and Bi's in Bi₂Se₃ by over half.", "The remaining notes are on the crystal's structure and ground state.", "The gap of an oxide of Zn, Cd, In or tetravalent Sn in r²SCAN is often half the real one."], "structure": {"cell": {"a": 5.164, "c": 9.677}, "sites": [["Cd", "2b", 0, 0, 0], ["Pd", "2c", "1/3", "2/3", 0.25], ["Te", "2d", "2/3", "1/3", 0.25], ["O", "12i", 0.0084, 0.3677, 0.6393]], "relaxed_in": "r²SCAN", "starting_structure": "a calculated one from the Alexandria database"}, "values": {"sites": {"Cd": {"Vzz_1e21_V_per_m2": -2.72, "asymmetry": 0.0}, "Pd": {"Vzz_1e21_V_per_m2": null}, "Te": {"Vzz_1e21_V_per_m2": 6.0, "asymmetry": 0.0}, "O": {"Vzz_1e21_V_per_m2": -14.2, "asymmetry": 0.36, "Vzz_axis": "at 85° to its shortest bond (to Te)", "isotope": "17O", "quadrupole_coupling_size_MHz": 8.79, "highest_NQR_line_MHz": 2.57}}}, "ground_state": {"method": "r²SCAN", "program": "dft", "energy_above_hull_meV_per_atom": 0, "magnetic_order": "none"}, "notes_on_the_results": {"notes": ["In 10²¹ V/m², Vzz comes out as −0.94 (asymmetry 0.00) at Pd. That isn't given as a value, since it's what is left of large parts that cancel, on which our codes have disagreed.", "By Löwdin's projections, O's p orbital along the axis of Vzz holds 1.90 electrons, and the two across it 1.56 each on average. These counts move charge from anions to cations, so they compare only between sites with like neighbours, and to about 0.03 electron. In our tests such counts followed large changes of a gradient, but not always those of about 10%."]}, "run_times": {"this_property": ["r²SCAN single point with electric field gradients (18 atoms, 196 k-points): 9 s on 4 vCPUs (AMD EPYC).", "r²SCAN single point (18 atoms, 196 k-points): 13 s on 4 vCPUs (AMD EPYC).", "Together these used 88 vCPU-seconds."]}}